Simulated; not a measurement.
{"formula": "Ni5Zn2B2", "space_group": "Cmce", "property": "plasma frequency and Fermi velocity", "method": {"name": "r²SCAN", "program": "The DFT code and BoltzTraP2 26.3.1", "known_error": "In our tests on 28 metals, its plasma frequencies missed the measured ones by 13% in the median and were mostly too high, most of all in the magnets Fe and FeSn, at 1.7 and 2.6 times the measured."}, "notes": ["BoltzTraP2 interpolated the bands from 1368 irreducible k-points. The sums over the Fermi surface are at 300 K, without spin–orbit coupling. The plasma frequency is Drude's, unscreened. All electrons are taken to have one mean free path λ, which isn't calculated. Correlations that make electrons heavier are left out."], "values": {"plasma_frequency_eV": 3.13, "rms_fermi_velocity_1e5_m_per_s": 3.25, "resistivity_times_mean_free_path_1e-16_ohm_m2": 17.9, "lowest_plasma_frequency_eV": 3.05, "highest_plasma_frequency_eV": 3.2, "resistivity_times_mean_free_path_along_best_axis_1e-16_ohm_m2": 16.4, "resistivity_times_mean_free_path_along_worst_axis_1e-16_ohm_m2": 18.9}, "structure": {"cell": {"a": 13.028, "b": 5.299, "c": 5.286}, "sites": [["Ni", "4a", 0, 0, 0], ["Ni", "16g", 0.1066, 0.171, 0.3288], ["Zn", "8d", 0.2276, 0, 0], ["B", "8f", 0, 0.1236, 0.6233]], "relaxed_in": "r²SCAN", "starting_structure": "a calculated one from the Alexandria database"}, "ground_state": {"method": "r²SCAN", "program": "dft", "energy_above_hull_meV_per_atom": 48, "magnetic_order": "none"}, "notes_on_the_results": {"notes": ["The plasma frequency is 3.20 eV along c, 3.15 along a and 3.05 along b, with a root mean square of 3.13. On their own k-mesh, these sums have 0.36 states per eV and atom at the Fermi level.", "The resistivity times λ is 16.4 × 10⁻¹⁶ Ω m² along c, 18.6 along b and 18.9 along a, with a harmonic mean of 17.9."]}, "run_times": {"this_property": ["r²SCAN single point with band energies, 8 runs (18 atoms, 256 k-points): from 14 s (bands at 80 k-points) to 89 s (bands at 684 k-points) on 16 vCPUs (AMD EPYC), summing to 5.3 min.", "BoltzTraP2, band interpolation and Boltzmann transport, 4 runs (18 atoms, 8 bands): from 3 s (216 irreducible k-points) to 15 s (1,368 irreducible k-points) on 4 vCPUs (AMD EPYC), summing to 30 s.", "Together these used 87 vCPU-minutes."]}}